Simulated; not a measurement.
{"formula": "NiPd2Pt7Sb2", "space_group": "Cmmm", "property": "band gap", "method": {"name": "HSE06, without phonons or spin–orbit coupling", "program": "dft", "known_error": "In our tests HSE06 closed several narrow gaps, of up to 0.3 eV, and an optical one of 0.75 eV. A zero can also be false where the real crystal has a lower symmetry."}, "notes": ["The run keeps the crystal's symmetry, so it could miss a gap that needs orbitals or charges to order.", "The remaining notes are on the crystal's structure and ground state.", "r²SCAN can give a metal moments that are too large, or that the real one lacks, and can choose the wrong order."], "caution": "The crystal's structure or ground state is in some doubt; see the notes after the results.", "values": {"band_gap_eV": 0.0}, "structure": {"cell": {"a": 5.523, "b": 5.635, "c": 12.5}, "sites": [["Ni", "2a", 0, 0, 0], ["Pd", "4l", 0, 0.5, 0.3138], ["Pt", "2b", 0.5, 0, 0], ["Pt", "4j", 0, 0.2544, 0.5], ["Pt", "8m", 0.25, 0.25, 0.1514], ["Sb", "4k", 0, 0, 0.3153]], "relaxed_in": "r²SCAN", "starting_structure": "a calculated one from the Alexandria database"}, "ground_state": {"method": "r²SCAN", "program": "dft", "energy_above_hull_meV_per_atom": 83, "band_gap_eV": 0.0, "band_gap_with_spin_orbit_eV": 0.0, "magnetic_order": "antiferromagnetic", "kind_of_order_is_decided_in_this_method": false}, "notes_on_the_results": {"notes": ["The remaining notes are on the crystal's structure and ground state.", "The magnetic order is undecided, since the lowest states are too close to rank with confidence."]}, "run_times": {"this_property": ["HSE06 single point with band energies (24 atoms, 50 k-points, bands at 15 k-points, spin-polarised): 3.4 min on 32 vCPUs (Intel Xeon).", "HSE06 single point (24 atoms, 50 k-points, spin-polarised): 3.3 min on 32 vCPUs (Intel Xeon).", "Together these used 3.6 vCPU-hours."]}}